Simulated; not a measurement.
{"formula": "C23H14Br2O", "space_group": "P-1", "property": "refractive index and optical absorption", "method": {"name": "r²SCAN+rVV10 by independent particles, moved to HSE06's gap, without excitons, local fields, phonons or spin–orbit coupling", "program": "dft", "known_error": "In our tests on three crystals of molecules or rare-gas atoms the refractive index was 6 to 9% too high, partly because their relaxed cells are denser than the measured ones."}, "notes": ["Local fields, which are strong in a molecule or a molecular ion, would lower the index most along its bonds, and can halve the birefringence, though they hardly changed a carbonate's.", "The onsets rest on HSE06's gap, which is too narrow in such crystals, and leave out excitons, which lower a real edge and so take back much of that error, or reverse it. In our two tests, that gap lay 0.3 and 0.4 eV above the measured edge of absorption.", "Coordinates of k are in the reciprocal axes of the conventional cell.", "The remaining notes are on the crystal's structure and ground state.", "In a crystal of molecules, the gap in r²SCAN+rVV10 was typically 35 to 45% narrower than by G₀W₀ in our tests."], "structure": {"cell": {"a": 9.903, "b": 10.133, "c": 10.522, "alpha": 108.41, "beta": 97.97, "gamma": 113.71}, "sites": [["C", "2i", -0.0006, 0.1536, 0.1496], ["C", "2i", 0.0324, 0.8304, 0.9753], ["C", "2i", 0.0856, 0.2232, 0.966], ["C", "2i", 0.1507, 0.1928, 0.2183], ["C", "2i", 0.1697, 0.8309, 0.4398], ["C", "2i", 0.1796, 0.1682, 0.3488], ["C", "2i", 0.2362, 0.2651, 0.035], ["C", "2i", 0.2293, 0.576, 0.6651], ["C", "2i", 0.2356, 0.747, 0.3696], ["C", "2i", 0.2469, 0.6046, 0.8062], ["C", "2i", 0.2446, 0.9349, 0.5826], ["C", "2i", 0.2695, 0.2518, 0.1614], ["C", "2i", 0.2813, 0.4792, 0.5861], ["C", "2i", 0.3143, 0.5334, 0.8671], ["C", "2i", 0.3403, 0.2071, 0.4221], ["C", "2i", 0.3507, 0.4081, 0.6463], ["C", "2i", 0.3651, 0.4357, 0.7877], ["C", "2i", 0.378, 0.7605, 0.436], ["C", "2i", 0.3813, 0.9493, 0.6509], ["C", "2i", 0.4066, 0.1233, 0.3514], ["C", "2i", 0.4142, 0.3117, 0.5667], ["C", "2i", 0.4473, 0.6742, 0.367], ["C", "2i", 0.4532, 0.8652, 0.5819], ["H", "2i", 0.0603, 0.2337, 0.8672], ["H", "2i", 0.0916, 0.891, 0.8049], ["H", "2i", 0.0604, 0.8194, 0.3885], ["H", "2i", 0.1496, 0.8609, 0.0283], ["H", "2i", 0.1759, 0.6301, 0.6166], ["H", "2i", 0.1904, 0.9996, 0.636], ["H", "2i", 0.2059, 0.6798, 0.8678], ["H", "2i", 0.2711, 0.462, 0.4774], ["H", "2i", 0.3247, 0.5525, 0.9762], ["H", "2i", 0.3285, 0.3077, -0.0096], ["H", "2i", 0.3481, 0.0424, 0.2418], ["H", "2i", 0.3878, 0.2869, 0.2152], ["H", "2i", 0.416, 0.3784, 0.8342], ["H", "2i", 0.3866, 0.591, 0.2584], ["O", "2i", 0.0756, 0.1131, 0.3971], ["Br", "2i", 0.1325, 0.6087, 0.1765], ["Br", "2i", 0.4716, 0.0832, 0.8464]], "relaxed_in": "r²SCAN+rVV10", "starting_structure": "a measured one from the Crystallography Open Database"}, "values": {"refractive_index_at_long_wavelengths": 1.91, "electronic_permittivity": 3.64, "refractive_index_at_589_nm": 2.0, "refractive_index_at_589_nm_by_polarisation": {"at 40° from b": 1.7, "perpendicular to the ab plane": 2.09, "at 16° from a": 2.17}, "birefringence_at_long_wavelengths": 0.377, "birefringence_at_589_nm": 0.467, "abbe_number": 12, "onset_of_direct_absorption_at_1_per_μm_eV": 3.32, "onset_above_band_gap_eV": 0.03, "onset_of_direct_absorption_at_10_per_μm_eV": 3.77, "direct_absorption_at_589_nm_per_μm": 0, "efficiency_of_an_ideal_solar_cell_0.5_μm_thick_by_direct_absorption_percent": 2.1}, "ground_state": {"method": "r²SCAN+rVV10", "program": "dft", "energy_above_hull_meV_per_atom": 199, "magnetic_order": "none"}, "notes_on_the_results": {"notes": ["Every transition is moved up by 0.69 eV, which makes the least direct gap 3.29 eV, as in HSE06. That is also its band gap.", "The transition across r²SCAN+rVV10's least direct gap, at the zone-boundary point k = (0, 0.5, 0), is forbidden or nearly so: its Kane energy 2|p|²/m is under 0.01 eV. The first transition at that point whose mean Kane energy is 1 eV or more lies 0.60 eV higher.", "Some polarisation reaches 1 per μm at 3.30 eV, and at 3.89 eV all of them do, a spread of 0.59 eV. The first polarisation lies at 44° from b and the last at 41° from b, 79° apart.", "Up to 10 eV, the mean ε₂, smoothed by 0.1 eV, has peaks of 3.1 at 3.9 eV, 7.8 at 4.4 eV, 2.8 at 4.9 eV and 3.6 at 6.0 eV.", "The remaining notes are on the crystal's structure and ground state.", "Its volume ends 6% smaller than in the measured structure from which it began. The calculation leaves out thermal and zero-point expansion."]}, "run_times": {"this_property": ["HSE06 single point with band energies (80 atoms, 8 k-points, bands at 6 k-points): 89 s on 32 vCPUs (Intel Xeon).", "r²SCAN+rVV10 single point with independent-particle optics (80 atoms, 3×3×3 k-mesh, 329 bands, k·p interpolation between the k-points): 1.7 min on 16 vCPUs (Intel Xeon).", "r²SCAN+rVV10 single point with independent-particle optics (80 atoms, 3×3×3 k-mesh, 1 k-point for the optics, 115 empty bands): 1.7 min on 16 vCPUs (Intel Xeon).", "Together these used 1.7 vCPU-hours."]}}